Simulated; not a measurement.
{"formula": "LaYO3", "space_group": "Imma", "property": "surface energy and band edges", "of": {"face": "(1 2 1)", "termination": "2 O, with O at 0.57 Å beneath it as cut"}, "method": {"name": "r²SCAN on a slab", "program": "dft"}, "notes": ["The cut breaks 7.8 La–O (2.47 to 3.17 Å) and 7.8 Y–O (2.23 to 2.32 Å) bonds per nm², for the two new faces together.", "The slab is bare and stoichiometric. A learned potential (PET-OMat) chose its cut and starting positions, from which r²SCAN relaxed it.", "The remaining notes are on the crystal's structure and ground state.", "The gap in r²SCAN is typically 20 to 30% too narrow, by our tests."], "caution": "Some of these results are doubtful; see the notes after them.", "values": {"surface_energy_J_per_m2": null, "ionisation_energy_eV": null, "electron_affinity_eV": null}, "structure": {"cell": {"a": 6.009, "b": 8.673, "c": 5.939}, "sites": [["La", "4e", 0, 0.25, 0.47], ["Y", "4a", 0, 0, 0], ["O", "4e", 0, 0.25, 0.8606], ["O", "8g", 0.25, 0.0808, 0.25]], "relaxed_in": "r²SCAN", "starting_structure": "a calculated one from the Alexandria database", "slab": {"atoms": 40, "thickness_A": 12.1, "surface_cell": {"a": 6.05, "b": 8.45, "gamma": 89.5}}}, "ground_state": {"method": "r²SCAN", "program": "dft", "energy_above_hull_meV_per_atom": 53, "magnetic_order": "none"}, "notes_on_the_results": {"notes": ["More than 3.5 Å below the face, neighbouring atoms move 1.3 Å against each other as the slab relaxes, so it may no longer be a piece of this crystal. So its figures are unreliable, and none is given as a value.", "The remaining notes are on the crystal's structure and ground state.", "Another structure of this formula, one from the Materials Project in space group Pnma, lies 37 meV per atom below the crystal."], "on_the_method": {"known_error": "None applies, since it gives no value."}}, "run_times": {"this_property": ["The learned potential PET-OMat, first guess at the structure, which DFT may not use (10 atoms): 9 s on 4 vCPUs (AMD EPYC).", "The learned potential PET-OMat, screening and relaxations of candidate slabs, 3 runs (at most 128 atoms): from 54 s (1 face) to 11 min (13 faces) on 16 vCPUs, summing to 15 min.", "r²SCAN relaxation in a fixed cell, 5 runs (cell with vacuum): from 20 s (50 atoms, 9 k-points, 8 steps) to 48 s (90 atoms, 6 k-points, 6 steps) on 16 vCPUs, summing to 2.7 min.", "r²SCAN single point, 6 runs (cell with vacuum): from 12 s (30 atoms, 16 k-points) to 44 s (90 atoms, 8 k-points) on 16 vCPUs, summing to 2.5 min.", "r²SCAN single point, 4 runs: from 9 s (10 atoms, 96 k-points) to 17 s (30 atoms, 6 k-points, cell with vacuum) on 4 vCPUs (AMD EPYC), summing to 47 s.", "r²SCAN single point with band energies, 2 runs (cell with vacuum): 41 s (50 atoms, 16 k-points, bands at 22 k-points) and 1.9 min (90 atoms, 8 k-points, bands at 18 k-points) on 16 vCPUs (AMD EPYC).", "r²SCAN single point with band energies, 2 runs (10 atoms, bands at 1 k-point): 5 s (45 k-points) and 6 s (48 k-points) on 4 vCPUs (AMD EPYC).", "HSE06 single point with band energies (10 atoms, 45 k-points, bands at 5 k-points): 13 s on 16 vCPUs (AMD EPYC).", "HSE06 single point, 2 runs (cell with vacuum): 29 s (30 atoms, 6 k-points) and 83 s (60 atoms, 3 k-points) on 16 vCPUs (AMD EPYC).", "Together these used 6.7 vCPU-hours.", "These runs were for 3 cuts of its faces together."]}}